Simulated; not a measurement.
{"formula": "YIrH3", "space_group": "Cmcm", "property": "orbital make-up of the electronic states", "method": {"name": "r²SCAN, with Löwdin's projections of the states", "program": "our DFT code", "known_error": "In our tests on 61 crystals, our DFT code and VASP agreed within 0.05 eV on a centre and 1 point on a share nine times in ten, but another choice of orbitals often changes a share by 10 to 60% of itself, and typically moves a centre by 0.1 eV, or by 0.3 for an early metal's d and 0.7 for a metal's p."}, "notes": ["Our DFT code projects the states on free atoms' orbitals, made orthogonal by Löwdin's method, and our own script averages over energy, so counts and shares are approximate.", "A shell's centre is the mean energy of the middle 80% of its filled states, over all its element's atoms, and its marks are the means around their 10% and 90% points. Its count includes its share of the bonds, so a formally empty shell has one too.", "Energies are from the Fermi level, and states are counted down to −12 eV, or −17 for Y 4d. A shell may have gaps between its marks, so its centre is a mean and needn't be a level. Weight in a distant band can pull a mark far out, and the centre too.", "Densities of states are of both spins, and are converged to about 5%, except beside narrow peaks and in dips. Those at the Fermi level are averaged over about 0.1 eV, so beside a steep edge they take in its tail.", "The rest of the states lies in shells that aren't named, such as most elements' outer s, or in no orbital, as between the atoms. Most metals' empty p shells aren't projected on, so their neighbours' counts and shares take in part of that weight.", "The d shell of Y is wide enough to take in part of the neighbours' states, so its weight in the filled states and at the Fermi level can be too high.", "These states are calculated without spin–orbit coupling, which would split Ir 5d."], "values": {"filled_shells": {"Y 4d": {"electrons_per_atom": 2.0, "centre_eV": -4.29, "lower_mark_eV": -7.8, "upper_mark_eV": -1.5}, "Ir 5d": {"electrons_per_atom": 8.0, "centre_eV": -3.54, "lower_mark_eV": -6.9, "upper_mark_eV": -1.9}, "H 1s": {"electrons_per_atom": 1.1, "centre_eV": -6.68, "lower_mark_eV": -8.7, "upper_mark_eV": -2.4}}, "states_at_the_fermi_level_per_eV_per_atom": 0.079, "mean_states_per_eV_per_atom_in_ranges_from_the_fermi_level": {"−1.5 to 0 eV": 0.1, "−0.3 to 0 eV": 0.075, "0 to 0.3 eV": 0.087, "0 to 1.5 eV": 0.27}, "shares_at_the_fermi_level_percent": {"Ir 5d": 40, "Y 4d": 38, "H 1s": 12, "the rest": 9}, "states_at_the_fermi_level_per_eV_per_atom_of_its_element": {"Y 4d": 0.15, "Ir 5d": 0.16, "H 1s": 0.016}}, "structure": {"cell": {"a": 3.84, "b": 11.342, "c": 4.647}, "sites": [["Y", "4c", 0, 0.1254, 0.25], ["Ir", "4c", 0, 0.4168, 0.25], ["H", "4c", 0, 0.9159, 0.25], ["H", "8f", 0, 0.3129, 0.5011]], "relaxed_in": "r²SCAN", "starting_structure": "a calculated one from the Alexandria database"}, "ground_state": {"method": "r²SCAN", "program": "our DFT code", "energy_above_hull_meV_per_atom": 0, "magnetic_order": "none"}, "notes_on_the_results": {"notes": ["Within 1.5 eV of the Fermi level the density of states, per eV and atom and averaged over about 0.1 eV, is highest (0.45) at +1.25 eV. Within 1.5 eV of the Fermi level it is lowest (0.068) at −0.60 eV."]}, "run_times": {"this_property": ["Our DFT code, r²SCAN single point with density of states (10 atoms, 800 k-points, 4,536-point k-mesh for the density of states): 27 s on 16 vCPUs (Intel Xeon)."]}}